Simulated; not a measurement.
{"formula": "V3Mn2Ga2", "space_group": "R-3m", "property": "altermagnetism and spin splitting", "method": {"name": "r²SCAN", "program": "dft", "known_error": "Its classing of a given order agreed with a second analysis for all 137 antiferromagnets in our tests, so it is as sure as the calculated order and structure."}, "notes": ["The remaining notes are on the crystal's structure and ground state.", "r²SCAN can give a metal moments that are too large, or that the real one lacks, and can choose the wrong order.", "r²SCAN's large moments on V made several metals' volumes over 5% too large in our tests."], "values": {"is_altermagnet": false, "largest_spin_moment_within_a_sphere_μB": 2.88}, "structure": {"cell": {"a": 4.249, "c": 18.186}, "sites": [["V", "3a", 0, 0, 0], ["V", "6c", 0, 0, 0.1476], ["Mn", "6c", 0, 0, 0.2846], ["Ga", "6c", 0, 0, 0.4266]], "relaxed_in": "r²SCAN", "starting_structure": "a calculated one from the Alexandria database"}, "ground_state": {"method": "r²SCAN", "program": "dft", "energy_above_hull_meV_per_atom": 32, "magnetic_order": "antiferromagnetic"}, "notes_on_the_results": {"notes": ["In the calculated order, spins are opposed in all of the Mn–V2 pairs at 2.49 Å and in all of the V2–V2 pairs at 2.55 Å. An element's sites are numbered as they come in the structure. The real crystal's pattern can be another.", "It isn't an altermagnet, since a translation takes one spin's atoms to the other's, which makes the two spins' bands the same at every k-point. None of the orders that were searched is one."]}}